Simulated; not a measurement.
{"material": "amorphous SiO₂/largely crystalline HfO₂ with an oxide layer of 50% Ce and 50% W", "family": "dipole layers between amorphous silica and largely crystalline hafnia", "design": {"dopant": "Ce", "codopant": "W", "share": 50}, "added_cations_1e14_per_cm2": {"Ce": 3.63, "W": 3.63}, "method": "Learned potentials made this structure. NEP89 quenched the two films, and PET-MAD relaxed them, and then, with every mass set to 25 u, melted the middle of the stack at 5000 K, held it at 3200 K for 4.5 ps, cooled it to 1400 K in 9 ps and then to 100 K, and relaxed it. r²SCAN at 500 eV (PAW, Γ point, dipole correction) then relaxed it for up to 12 steps, towards 0.12 eV/Å. Atoms tagged 0 stayed where the potentials put them, and those tagged 2 moved as one body. The undoped stacks' and crystalline oxides' values were calculated beforehand in the DFT code, with the same PAW files. A threshold shift is the vacuum step of a blank, which is the same stack with a layer of HfO₂, less this stack's.", "check_against_measurements": "This method missed its check: for six elements, differences between mean shifts were 0.32 V off, where 0.25 was allowed and predicting no change gives 0.44. That supports a large change's direction, and not its size. The other quantities are unchecked. No measured shift was compared for Ce. No measured shift was compared for W.", "limits": "There is no silicon channel, gate metal or fixed charge, and the layer was put at the interface by hand. The potentials have no explicit long-range electrostatics. PET-MAD's energies favour large dipoles more than r²SCAN's do, so it probably exaggerates differences between layers. The slab's free faces can set its gap. The melt's height is fixed by an assumed volume for each oxide, which the added thickness mostly repeats.", "note": "This is one small glass. Its step scatters from glass to glass by 0.6 to 1.2 V, depending on the layer, so only the mean of many is a prediction. A state's shares are as the DFT code divides it among the atoms, and another division would give other shares.", "zero_of_the_shifts": "The blank only adds HfO₂ to HfO₂, which should shift nothing, yet its vacuum step lies 0.26 ± 0.05 V from that of the stack with no layer, for an unknown cause. So the zero of these shifts is unsure by about that much, and those from the blank were mostly more negative than the measured ones.", "threshold_shift_of_all_cells_V": {"mean": -0.465, "standard_error": 0.059, "cells": 124, "mean_from_the_stack_with_no_layer": -0.196}, "r2SCAN": {"vacuum_step_hafnia_less_silica_eV": -1.424, "slab_gap_eV": 1.162, "highest_filled_state_shares": {"Si": 0.0, "O": 0.94, "Hf": 0.04, "W": 0.01, "Ce": 0.01}, "lowest_empty_state_shares": {"Si": 0.0, "O": 0.03, "Hf": 0.0, "W": 0.0, "Ce": 0.97}, "threshold_shift_V": -0.551, "largest_force_left_eV_per_angstrom": 1.637, "dopants": {"Ce": {"effective_coordination_number": 4.62, "oxygen_bond_angstrom": 2.209, "share_of_its_oxygens_on_Si": 0.5, "share_of_its_oxygens_on_Hf": 0.39}, "W": {"effective_coordination_number": 4.47, "oxygen_bond_angstrom": 1.851, "share_of_its_oxygens_on_Si": 0.2, "share_of_its_oxygens_on_Hf": 0.45}}, "Si_O_Si_bridges": 40, "oxygens_on_one_Si": 16, "O_O_bonds": 0}, "structure_from_the_learned_potentials": {"cell_angstrom": [10.5, 10.5, 30.0], "elements": "Si Si O O O Si O Si Si O O Si O O Si O O O O O O Si O O Si Si Si Si O O O Si O O O O Si O Si O O O O O Si O O O Si O O Si O Si O O Si O O O Si O Si O O O O O Si O Si O O O O Hf O Hf O Hf O O Hf O Hf Hf O O Hf O O O Hf O Hf O Hf O O O Hf O Hf O Hf Hf O Hf O O O O O O O O O O O O Hf O O O O Hf Hf O O Hf O O O Hf Hf Hf O Hf O O Hf O O O O W O O Ce O O O W W O W O O Ce O O O O O O Ce O Ce O O O O", "tags": "0110110001000111101101101011110110011101111111001001001110100000110001002121111122221222211212122111112211122121112121212212121212222122211122111111111111111111111111111111", "positions_angstrom": [[5.265, 9.789, 6.211], [7.432, 5.894, 9.229], [8.771, 5.861, 14.613], [4.364, 3.748, 6.616], [8.585, 5.579, 10.321], [1.688, 5.549, 12.494], [2.082, 4.79, 7.267], [4.171, 7.804, 8.225], [0.012, 1.104, 6.938], [3.575, 10.125, 11.935], [4.382, 6.175, 7.944], [0.307, 8.926, 5.947], [2.952, 1.602, 7.421], [2.113, 8.96, 17.656], [9.177, 8.446, 11.376], [8.612, 1.374, 12.129], [2.719, 1.449, 13.493], [5.263, 8.869, 7.589], [9.579, 3.417, 10.987], [9.24, 7.11, 12.298], [6.665, 4.502, 8.737], [3.048, 10.345, 13.47], [1.82, 2.924, 9.206], [0.81, 10.486, 6.05], [1.268, 10.325, 17.464], [8.231, 9.89, 6.184], [9.777, 6.825, 13.816], [6.25, 8.418, 10.801], [2.144, 4.03, 12.902], [0.883, 1.762, 11.65], [0.596, 0.721, 8.436], [7.124, 1.977, 12.412], [10.035, 3.096, 13.57], [3.448, 6.298, 5.575], [4.139, 8.991, 5.285], [10.107, 8.274, 14.5], [3.933, 9.764, 10.408], [6.6, 2.607, 10.966], [2.056, 1.378, 8.754], [0.735, 6.12, 13.637], [9.466, 8.235, 9.773], [2.673, 5.992, 16.676], [6.463, 7.135, 9.764], [7.192, 3.045, 13.625], [10.002, 4.789, 10.314], [5.548, 9.8, 10.196], [1.498, 8.148, 5.156], [10.365, 4.466, 8.743], [9.928, 2.328, 12.119], [6.758, 9.815, 5.525], [2.825, 8.132, 7.366], [5.788, 3.386, 9.76], [8.307, 6.558, 8.036], [2.994, 7.885, 5.759], [3.624, 8.326, 9.685], [3.021, 0.526, 9.749], [0.194, 9.581, 13.693], [8.932, 0.849, 6.575], [10.182, 9.478, 12.118], [9.318, 9.075, 5.258], [3.603, 5.219, 6.836], [0.397, 2.699, 6.828], [4.455, 2.186, 7.223], [5.073, 0.924, 6.386], [4.398, 3.8, 10.517], [0.825, 5.438, 11.067], [5.297, 2.321, 8.622], [10.45, 8.149, 7.365], [1.056, 3.74, 7.936], [5.195, 7.939, 11.897], [9.045, 8.014, 8.195], [8.076, 9.159, 7.617], [2.094, 5.64, 24.785], [6.154, 0.739, 12.988], [9.09, 5.64, 24.781], [7.872, 4.158, 15.133], [10.297, 6.635, 17.285], [4.38, 4.581, 16.635], [0.545, 4.348, 15.902], [2.183, 8.279, 19.556], [9.083, 2.83, 24.841], [2.088, 0.389, 24.791], [0.341, 1.681, 24.419], [0.345, 0.428, 22.835], [8.839, 3.235, 18.677], [9.096, 9.519, 23.321], [9.094, 0.391, 24.792], [0.34, 3.154, 23.032], [3.842, 6.93, 24.417], [5.544, 1.816, 21.012], [4.412, 4.907, 18.828], [5.591, 8.079, 24.844], [7.541, 5.726, 20.713], [5.587, 0.389, 24.777], [3.664, 5.742, 20.583], [7.349, 0.422, 22.834], [2.092, 4.267, 23.313], [9.165, 4.541, 21.245], [2.071, 4.363, 20.965], [2.003, 1.651, 21.163], [7.201, 0.49, 20.731], [1.694, 6.31, 19.045], [9.087, 4.265, 23.315], [7.328, 5.676, 22.835], [0.371, 5.785, 20.649], [3.828, 0.703, 20.708], [4.095, 7.58, 19.765], [5.585, 4.269, 23.317], [2.094, 2.832, 24.842], [9.18, 6.806, 20.017], [2.092, 8.082, 24.843], [9.032, 10.213, 21.233], [2.277, 9.672, 21.101], [5.574, 9.765, 21.183], [7.346, 8.4, 23.032], [7.332, 4.532, 19.128], [5.587, 5.638, 24.795], [1.953, 0.818, 16.36], [3.83, 0.42, 22.829], [10.186, 9.969, 17.257], [5.592, 9.511, 23.314], [5.584, 2.83, 24.842], [7.32, 9.627, 19.175], [3.843, 8.396, 23.024], [8.707, 3.212, 16.735], [3.837, 1.68, 24.411], [1.636, 2.833, 19.535], [3.839, 3.144, 23.016], [5.523, 4.673, 21.139], [7.341, 6.929, 24.419], [0.345, 8.4, 23.022], [0.346, 5.677, 22.83], [7.334, 3.15, 23.022], [0.419, 0.302, 20.682], [0.344, 6.933, 24.413], [2.093, 9.518, 23.315], [3.846, 5.673, 22.833], [5.584, 3.234, 19.482], [4.47, 10.085, 18.928], [1.821, 9.335, 13.661], [7.337, 1.683, 24.413], [9.097, 8.08, 24.844], [5.39, 2.798, 17.487], [0.227, 8.943, 19.678], [7.636, 8.946, 11.403], [5.705, 8.607, 19.199], [5.69, 8.126, 14.318], [0.082, 4.415, 18.953], [4.235, 1.194, 16.722], [3.696, 2.246, 19.357], [10.167, 2.022, 19.785], [3.09, 6.392, 12.421], [4.772, 6.661, 13.341], [1.159, 5.327, 17.285], [2.204, 3.783, 17.846], [6.246, 9.915, 14.383], [6.035, 7.914, 17.663], [4.274, 5.866, 14.863], [2.897, 2.572, 11.563], [1.531, 0.691, 18.847], [5.907, 5.516, 12.802], [6.269, 4.749, 16.008], [1.999, 6.959, 21.249], [6.18, 0.179, 16.01], [0.038, 0.554, 14.335], [9.253, 8.325, 18.206], [3.57, 2.962, 15.698], [1.101, 2.397, 14.849], [6.475, 7.349, 20.339], [7.935, 9.678, 14.303], [4.148, 10.232, 14.627], [7.409, 1.979, 19.37]]}, "structure_after_r2SCAN": {"cell_angstrom": [10.5, 10.5, 30.0], "elements": "Si Si O O O Si O Si Si O O Si O O Si O O O O O O Si O O Si Si Si Si O O O Si O O O O Si O Si O O O O O Si O O O Si O O Si O Si O O Si O O O Si O Si O O O O O Si O Si O O O O Hf O Hf O Hf O O Hf O Hf Hf O O Hf O O O Hf O Hf O Hf O O O Hf O Hf O Hf Hf O Hf O O O O O O O O O O O O Hf O O O O Hf Hf O O Hf O O O Hf Hf Hf O Hf O O Hf O O O O W O O Ce O O O W W O W O O Ce O O O O O O Ce O Ce O O O O", "tags": "0110110001000111101101101011110110011101111111001001001110100000110001002121111122221222211212122111112211122121112121212212121212222122211122111111111111111111111111111111", "positions_angstrom": [[5.265, 9.789, 6.211], [7.431, 5.903, 9.237], [9.08, 5.572, 14.363], [4.364, 3.748, 6.616], [8.594, 5.553, 10.302], [1.869, 5.66, 12.193], [2.082, 4.79, 7.267], [4.171, 7.804, 8.225], [0.012, 1.104, 6.938], [3.51, 10.102, 11.852], [4.382, 6.175, 7.944], [0.307, 8.926, 5.947], [2.952, 1.602, 7.421], [2.46, 8.316, 17.173], [9.279, 8.453, 11.283], [8.758, 1.336, 11.906], [2.67, 1.314, 13.536], [5.263, 8.869, 7.589], [9.827, 3.593, 11.168], [9.222, 7.12, 12.214], [6.665, 4.502, 8.737], [3.052, 10.232, 13.41], [1.832, 2.925, 9.199], [0.81, 10.486, 6.05], [1.725, 9.75, 17.133], [8.231, 9.89, 6.184], [9.921, 6.716, 13.633], [6.37, 8.558, 10.711], [2.244, 4.111, 12.512], [0.986, 1.705, 11.592], [0.596, 0.721, 8.436], [7.238, 1.836, 12.25], [10.097, 2.843, 13.631], [3.448, 6.298, 5.575], [4.139, 8.991, 5.285], [10.152, 8.099, 14.474], [3.939, 9.768, 10.345], [6.707, 2.555, 10.858], [2.056, 1.378, 8.754], [0.946, 6.229, 13.357], [9.624, 8.147, 9.72], [3.259, 5.329, 16.316], [6.474, 7.19, 9.768], [7.328, 2.894, 13.481], [10.074, 4.89, 10.288], [5.543, 9.862, 10.107], [1.498, 8.148, 5.156], [10.365, 4.466, 8.743], [10.056, 2.294, 12.068], [6.758, 9.815, 5.525], [2.825, 8.132, 7.366], [5.838, 3.372, 9.738], [8.307, 6.558, 8.036], [2.994, 7.885, 5.759], [3.671, 8.288, 9.712], [3.05, 0.516, 9.698], [0.233, 9.405, 13.674], [8.932, 0.849, 6.575], [10.331, 9.396, 12.073], [9.318, 9.075, 5.258], [3.603, 5.219, 6.836], [0.397, 2.699, 6.828], [4.455, 2.186, 7.223], [5.073, 0.924, 6.386], [4.464, 3.739, 10.552], [0.931, 5.675, 10.829], [5.297, 2.321, 8.622], [10.45, 8.149, 7.365], [1.056, 3.74, 7.936], [5.551, 8.287, 12.097], [9.045, 8.014, 8.195], [8.076, 9.159, 7.617], [2.613, 5.022, 24.339], [6.289, 0.57, 12.744], [9.608, 5.022, 24.336], [8.502, 3.762, 14.854], [10.839, 6.16, 17.123], [5.117, 4.179, 16.256], [0.941, 4.236, 15.431], [2.877, 7.783, 19.103], [9.602, 2.212, 24.395], [2.607, -0.229, 24.345], [0.86, 1.063, 23.973], [0.863, -0.19, 22.389], [9.425, 2.767, 18.452], [9.615, 8.901, 22.876], [9.613, -0.227, 24.347], [0.859, 2.536, 22.587], [4.36, 6.312, 23.971], [6.03, 1.211, 20.539], [4.845, 4.283, 18.411], [6.11, 7.462, 24.398], [8.069, 5.175, 20.305], [6.106, -0.229, 24.332], [4.154, 5.15, 20.176], [7.868, -0.196, 22.389], [2.611, 3.649, 22.868], [9.652, 3.899, 20.755], [2.58, 3.775, 20.58], [2.525, 1.093, 20.767], [7.692, -0.097, 20.279], [2.397, 5.74, 18.669], [9.606, 3.647, 22.869], [7.846, 5.058, 22.389], [0.95, 5.304, 20.268], [4.294, 0.124, 20.287], [4.744, 6.95, 19.544], [6.103, 3.651, 22.872], [2.613, 2.214, 24.396], [9.749, 6.289, 19.808], [2.61, 7.464, 24.397], [9.525, 9.566, 20.669], [2.8, 9.094, 20.725], [6.114, 9.148, 20.728], [7.865, 7.782, 22.586], [7.846, 4.025, 18.709], [6.106, 5.02, 24.35], [2.288, 0.316, 16.051], [4.348, -0.198, 22.384], [10.585, 9.576, 17.173], [6.111, 8.893, 22.868], [6.103, 2.212, 24.396], [7.597, 9.254, 18.535], [4.362, 7.778, 22.578], [9.448, 2.691, 16.47], [4.355, 1.062, 23.965], [2.188, 2.277, 19.155], [4.358, 2.526, 22.57], [6.071, 4.139, 20.694], [7.86, 6.311, 23.973], [0.863, 7.782, 22.576], [0.865, 5.059, 22.384], [7.853, 2.532, 22.577], [0.953, -0.308, 20.268], [0.863, 6.315, 23.967], [2.612, 8.9, 22.87], [4.365, 5.055, 22.387], [6.128, 2.684, 19.076], [4.635, 9.314, 18.643], [1.862, 9.202, 13.666], [7.856, 1.065, 23.967], [9.616, 7.462, 24.399], [6.03, 2.314, 17.103], [0.871, 8.266, 19.369], [7.818, 9.119, 11.07], [6.146, 8.06, 18.691], [5.834, 7.702, 14.386], [0.67, 3.963, 18.635], [4.632, 0.873, 16.318], [4.199, 1.674, 18.864], [10.777, 1.46, 19.359], [3.316, 6.464, 12.234], [5.047, 6.487, 13.089], [1.689, 4.806, 16.939], [2.285, 2.952, 17.177], [6.359, 9.498, 13.954], [6.045, 7.41, 17.113], [4.856, 5.208, 14.35], [3.018, 2.455, 11.58], [2.159, 0.018, 18.538], [6.165, 5.693, 12.046], [7.015, 4.465, 15.885], [2.56, 6.427, 20.852], [6.47, -0.22, 15.569], [-0.041, 0.309, 14.413], [9.772, 7.787, 18.032], [4.268, 2.622, 15.329], [1.054, 2.006, 15.066], [7.282, 6.829, 19.498], [8.022, 9.281, 13.675], [4.328, 10.002, 14.344], [8.005, 1.492, 19.07]]}, "run_times": ["melt and quench of 2 cells with the learned potential PET-MAD, 64 runs (172 atoms): 3,196 to 5,453 s each on 4 vCPUs (AMD EPYC).", "r²SCAN relaxation, 128 runs (172 atoms): 432 to 8,788 s each on 16 vCPUs (AMD EPYC, Intel Xeon).", "HSE06 single point, 4 runs (172 atoms): 599 to 1,943 s each on 16 vCPUs (AMD EPYC, Intel Xeon)."]}